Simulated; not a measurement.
{"title": "Selective deposition: RuCp₂ [bis(cyclopentadienyl)ruthenium] on a layer of the inhibitor hexyne [3-hexyne] on bare Ru(0001)", "layer": {"each_molecule_binds_by": "hexyne → C₆H₉* + ½ H₂", "molecules_in_the_full_cell": 5, "molecules_per_nm2": 3.2, "note": "The layer is taken as given here, whether or not it would form and last at a process's temperature."}, "notation": "A star marks what is bound to the surface, and an inhibitor's group is written as its formula in square brackets.", "series": [{"series": "Selective deposition: RuCp₂ [bis(cyclopentadienyl)ruthenium] on a layer of hexyne [3-hexyne] on each surface", "what_changes": "the surface"}, {"series": "Selective deposition: each precursor on a layer of hexyne [3-hexyne] on bare Ru(0001)", "what_changes": "the precursor"}, {"series": "Selective deposition: RuCp₂ [bis(cyclopentadienyl)ruthenium] on a layer of each inhibitor on bare Ru(0001)", "what_changes": "the inhibitor"}], "method": {"slab": "The slab was cut from the bulk crystal, with 4 atomic layers. The lowest 2 are held at the bulk's places. Its pattern was then repeated in a wider cell. Learned potentials proposed the layer's packing. For this record DFT relaxed all but the 50 held atoms of the slab's 175 (Ru₁₀₀C₃₀H₄₅), in a periodic cell of 13.49 by 13.49 Å at 120° (1.57 nm²) that is 27.5 Å high. Those atoms and that height are the full layer's.", "dft": "Plane-wave PAW DFT, with a cutoff of 510 eV (around which the plane waves fade out), a 2×2 mesh of k-points shifted from Γ by 0.5 and 0.5 of a step, Gaussian smearing of 0.2 eV and a dipole correction. Each gas is one molecule in a box, at the same cutoff. Structures were converged on r²SCAN+rVV10's own forces, to 0.05 eV/Å, or at worst 0.1, unless a doubt says otherwise, by our optimiser, in which a learned potential only chooses the next point. Each energy is then a single point with a search for lower electronic states, magnetic ones included. The values in optB88-vdW and rev-vdW-DF2 are such single points on r²SCAN+rVV10's structures, and not those methods' own minima or saddles.", "search": "The structures were proposed by the potential PET-MAD (PET-MAD-S 1.6, learned from r²SCAN without spin), with D3(BJ) added. For binding, the whole precursor was dropped on the layer from up to 30 starts, and the lowest were briefly annealed with the layer. A reaction's own start counts as bound too, unless the potential's way in to it has a hump that would hinder it. A lower start behind such a hump is noted, or listed as a reaction if it binds by over 1.8 eV. Each search's energies count from the lowest, in DFT, of a few forms of the layer alone, among them any lower one that it had itself made. These reactions were searched, unless a note says otherwise: the sort that is fastest on the clean face and up to two others, at the roomiest places that the layer leaves, and the likeliest of a few sorts of attack on the inhibitor. For each, the precursor was lowered into the layer from up to 30 starts, held with its bonds half made, and annealed. The lowest structures were climbed to saddles, or scanned along those bonds. Where the top was low, the precursor was also drawn back out by stages, to look for a higher point on its way in. DFT then converged the best path's top and its products, but didn't follow the path between them. A saddle has a negative curvature in DFT along the reacting bonds, and may have soft unstable motions besides. Where none was reached, the top is a structure that springs held, without the springs' energy, which can lie above or below the true saddle. Where the way in has a top too, the values are for the one whose free energy at 500 K is estimated to be higher, and each rate takes whichever is higher by its own method and temperature. A second learned potential also annealed some of the best structures, and its structure is used where DFT found that clearly lower. A lower pose or path, or another reaction altogether, may exist.", "states": "All of these are r²SCAN+rVV10's, unless a key names another method. An atom's number is its place in the cell, and a bonded neighbour is any atom within about 1.3 times the sum of the covalent radii, which at a saddle can be a mere contact. Energies count from the surface before the step, with any arriving gas far away. The dipole is the whole cell's, and is positive where its positive end is on top. The room above a site is the mean distance to the inhibitors' nearest heavy atom from points 1.5, 3 and 4.5 Å above it, each counted up to 6 Å. Positions are those of the precursor and the atoms that hold it, with the vacuum along +z.", "rates": "Rates are by transition-state theory, from each named method's energies on r²SCAN+rVV10's structures, with a value for each temperature. The spread is the range of the methods' logarithms. rev-vdW-DF2 and optB88-vdW are close kin, so their agreement shows little. Gases are ideal, with their translation, rigid rotation, symmetry number and spin. Estimated vibrations come from a rule of ours, which turns a gas's rigid motions into soft vibrations and is fitted to calculated ones, so their prefactors are only typical ones. On 919 calculated states, most of them outside that fit, it misses the free energy's thermal part by 12% on average (about 13-fold in a rate at 280 °C), and by far more with bulky ligands, so it's shifted to match a like calculated state where there is one. For a bulky precursor that is bonded or reacting on an insulator's layer, that shift instead comes from fits of ours to how tightly its structure is held, made on about 4,000 calculated states. With each face left out in turn, they miss those states' thermal part by 5% on average (about threefold in a rate at 250 °C). They're less sure in the most crowded states, and at a top that is no saddle. On a conductor's layer the same fits are used, and are less sure, since they were made on insulators. They're corrected there by half of their mean miss on the clean face, for that precursor or else for others. Every site is taken to cover 0.2 nm², to match the calculated one, to ignore its neighbours and to trap each molecule that strikes it while it's empty. Desorption follows from that by detailed balance. “At once” marks a constant over kT/h, about 10¹³ s⁻¹, where this theory fails and no spread is given. A reaction's rate is how fast an unreacted site is converted for good, if that were its only reaction. A product can fall back until its by-product leaves, or until a further step uses it up, which is assumed to take a second. Only the time that a site spends unreacted is counted, so a rate can exceed that step's. An H atom that splits off an arriving molecule on a metal is assumed not to return. The rate includes the wait for a molecule, so it can't exceed the collisions, and methods that all reach that limit may still differ on the barrier. Tunnelling, other conformers and a weakly bound molecule's free gliding are left out, so the spread isn't the whole error. These are single steps on an ideal face, and not rates of growth."}, "known_errors": ["This method's transition states missed our check against measurements: r²SCAN+rVV10 put 18 of 19, mostly of small molecules on silicon and metals, lower against the gas than experiments do, and was off by 0.38 eV on average (76% of their mean size, or 3.7 decades in a rate at 250 °C), and rev-vdW-DF2 by 0.30 eV (59%). A second check judged r²SCAN+rVV10's mean errors by pass marks that we fixed beforehand. Its measurements are mostly of small molecules, and its desorptions mostly of weakly bound ones, near 200 K. The 55 free-energy barriers to desorption from metals were 22% off, mostly too high, which passes, but is no better than guessing one value for all (rev-vdW-DF2 was 30% off, mostly too low, and misses). Without Au and Ag r²SCAN+rVV10's error is 32%, which would miss. The 31 on bare oxides and graphite were 18% off, which passes (rev-vdW-DF2 was 29% off, and misses). The 20 prefactors of desorption were 1.5 decades off, mostly too high, which only just passes, but is no better than guessing one value for all. The 16 free-energy barriers to a first reaction on metals were 26% off, mostly too low, which misses (rev-vdW-DF2 was 26% off, mostly too low, and misses). The 14 free-energy barriers to a layer's decomposition on metals were 51% off, mostly too high, which misses, and is no better than guessing one value for all (rev-vdW-DF2 was 50% off, and misses). The worst was four times too high, in a perfect layer that left its fragments no free site, and 3 more layers gave no value. The 10 chances that a precursor reacts at a collision were 4.2 decades off, too high in 8, which misses, and is no better than guessing one value for all (rev-vdW-DF2 was 4.0 decades off, too high in 8, and misses). About half of those references are our estimates from the dose that saturates a face, whereas the calculation is for its best site. The 12 chances that H₂ or CH₄ reacts at a collision with a metal were 1.6 decades off, too high in 12, which passes (rev-vdW-DF2 was 1.0 decades off, too high in 10, and passes). The 43 full layers' densities were 27% off, which misses. On metals the outcome was right for 42 of 43 molecules that react on heating, and 18 of 27 that leave whole, which misses. Another 5 of its slowest cases hadn't ended. No rate was checked for a precursor of Mo, Ru or Hf, on a native oxide, or for any precursor on a layer.", "The layer is one packing in a small periodic cell, on an ideal slab, and a missing molecule repeats in every cell. A real layer has a range of gaps, and boundaries and dirt, and can spread aside to make room. A co-reactant can also change it, as by hydrolysing a silane's remaining ligands. So these numbers don't say whether a real film grows. No barrier in a layer has been checked against a measurement.", "Forty cases on layers were searched again, from another seed and with twice the effort. In r²SCAN+rVV10, 76 bound states moved by 0.06 eV on average (5% of the binding), and three were lower by 0.2 to 0.9 eV. 126 reactions' tops moved by 0.15 eV (13% of their mean distance from the gas's level): 12 were lower by 0.2 to 1.3 eV, and 14 higher by 0.2 to 1.0. So the fastest rate at 250 °C moved over a hundredfold on 17 of 75 faces. Both searches share their potentials and their rules for sites, and can miss the same path.", "Outside the rates, energies are electronic ones, extrapolated to no smearing, with no zero-point, thermal or entropy terms and no spin–orbit coupling. They hold for this slab and coverage, and the slab's size wasn't varied for this case.", "These are calculated steps on ideal slabs, and no forecast of whether or where a film grows, even where the methods agree. A rule that we built on such steps called 22 of 50 published cases of selective deposition rightly (44%), where always saying “no selectivity” gets 25."], "on_the_full_layer": {"the_layer_alone": {"room_above_the_roomiest_site_Å": 2.4, "work_function_eV": 3.4, "dipole_e_Å": 1.52}, "binding": {"value": {"quantity": "adsorption energy of the whole precursor, which is negative where it binds", "eV": {"r²SCAN+rVV10": -0.68, "optB88-vdW": -0.79, "rev-vdW-DF2": -0.57}, "agreement": "The slab's 3 methods with dispersion agree on the sign, and span 0.22 eV, or 32% of r²SCAN+rVV10's value."}, "held_by": "no bond or hydrogen bond, going by distances", "shortest_distances_Å": {"its H to an inhibitor's H": 2.18}, "height_of_its_Ru_above_the_undisturbed_layer's_highest_heavy_atom_Å": 2.6, "bader_charge_of_the_bound_molecule_e": 0.01}, "reactions": [{"sort": "scission of one of its C–H bonds", "equation": "RuCp₂ → C₁₀H₉Ru* + H*, by C–H scission"}], "not_searched": ["No attack on the inhibitor was searched, since none of the usual sorts suits it and this precursor."], "rates": {"celsius": [150, 250, 350], "gas_pressure_Pa": 10, "log10_collisions_with_a_site_per_second": [4.2, 4.2, 4.1], "the_whole_molecule": {"vibrations": "estimated", "entropy_of_adsorption_J_per_mol_K_at_250_C_and_1_bar": -160, "desorption": {"log10_prefactor_per_second_at_250_C": 16.3, "arrhenius_activation_energy_eV_at_250_C": {"r²SCAN+rVV10": 0.56, "rev-vdW-DF2": 0.46, "optB88-vdW": 0.67}, "log10_rate_constant_per_second": {"r²SCAN+rVV10": [9.6, 10.9, 11.7], "rev-vdW-DF2": [10.8, 11.9, 12.6], "optB88-vdW": [8.3, 9.8, 10.8], "spread": [2.5, 2.1, 1.8]}}, "log10_share_of_sites_taken_if_it_did_not_react": {"r²SCAN+rVV10": [-5.4, -6.7, -7.6], "rev-vdW-DF2": [-6.6, -7.7, -8.4], "optB88-vdW": [-4.0, -5.6, -6.7], "spread": [2.6, 2.1, 1.7]}}, "reactions": [{"equation": "RuCp₂ → C₁₀H₉Ru* + H*, by C–H scission"}]}}, "on_the_layer_with_one_molecule_missing": {"the_layer_alone": {"room_above_the_roomiest_site_Å": 2.9, "work_function_eV": 3.57, "dipole_e_Å": 1.39}, "binding": {"value": {"quantity": "adsorption energy of the whole precursor, which is negative where it binds", "eV": {"r²SCAN+rVV10": -0.59, "optB88-vdW": -0.66, "rev-vdW-DF2": -0.46}, "agreement": "The slab's 3 methods with dispersion agree on the sign, and span 0.20 eV, or 34% of r²SCAN+rVV10's value."}, "held_by": "no bond or hydrogen bond, going by distances", "shortest_distances_Å": {"its Ru to an inhibitor's H": 3.11}, "height_of_its_Ru_above_the_undisturbed_layer's_highest_heavy_atom_Å": 2.3, "bader_charge_of_the_bound_molecule_e": 0.0}, "reactions": [{"sort": "scission of one of its C–H bonds", "equation": "RuCp₂ → C₁₀H₉Ru* + H*, by C–H scission"}], "not_searched": ["No attack on the inhibitor was searched, since none of the usual sorts suits it and this precursor."], "rates": {"celsius": [150, 250, 350], "gas_pressure_Pa": 10, "log10_collisions_with_a_site_per_second": [4.2, 4.2, 4.1], "the_whole_molecule": {"vibrations": "estimated", "entropy_of_adsorption_J_per_mol_K_at_250_C_and_1_bar": -160, "desorption": {"log10_prefactor_per_second_at_250_C": 16.3, "arrhenius_activation_energy_eV_at_250_C": {"r²SCAN+rVV10": 0.48, "rev-vdW-DF2": 0.34, "optB88-vdW": 0.55}, "log10_rate_constant_per_second": {"r²SCAN+rVV10": [10.6, 11.7, 12.4], "rev-vdW-DF2": [12.2, 13.0, "at once"], "optB88-vdW": [9.8, 11.0, 11.9], "spread": [2.4, 2.0, null]}}, "log10_share_of_sites_taken_if_it_did_not_react": {"r²SCAN+rVV10": [-6.4, -7.5, -8.3], "rev-vdW-DF2": [-7.9, -8.8, -9.4], "optB88-vdW": [-5.6, -6.9, -7.7], "spread": [2.3, 1.9, 1.7]}}, "reactions": [{"equation": "RuCp₂ → C₁₀H₉Ru* + H*, by C–H scission"}]}}, "run_times": ["annealing of the layer with the learned potential PET-MAD and D3(BJ), 2 runs (160 to 175 atoms): 296 to 1,172 s each on 16 vCPUs (AMD EPYC, Intel Xeon).", "search for the precursor's poses on the layer with the learned potential PET-MAD and D3(BJ), 2 runs (181 to 196 atoms): 1,007 to 1,217 s each on 16 vCPUs (AMD EPYC).", "search for the precursor's reaction in the layer with the learned potential PET-MAD and D3(BJ), 2 runs (181 to 196 atoms): 2,464 to 3,231 s each on 16 vCPUs (AMD EPYC).", "r²SCAN+rVV10 relaxation of a molecule in the DFT code, with the learned potential PET-MAD choosing the steps (21 atoms): 41 s on 8 vCPUs (AMD EPYC).", "r²SCAN+rVV10 single point of a molecule in the DFT code, with a search for lower electronic states (21 atoms): 45 s on 8 vCPUs (AMD EPYC).", "r²SCAN+rVV10 relaxation, with the learned potential PET-MAD choosing the steps, 13 runs (160 to 196 atoms): 67 to 1,207 s each on 16 vCPUs (AMD EPYC, Intel Xeon).", "anneals by molecular dynamics, and relaxations with a learned potential, and not DFT, 6 runs (181 to 196 atoms): 161 to 179 s each on one shared H100.", "r²SCAN+rVV10 single point, with a search for lower electronic states, 8 runs (160 to 196 atoms): 1,580 to 5,935 s each on 16 vCPUs (AMD EPYC, Intel Xeon).", "r²SCAN+rVV10 search for a saddle in the DFT code, with the learned potential PET-MAD choosing the steps, 4 runs (181 to 196 atoms): 456 to 752 s each on 16 vCPUs (AMD EPYC).", "rev-vdW-DF2 single point, with a search for lower electronic states, 8 runs (160 to 196 atoms): 678 to 1,874 s each on 16 vCPUs (AMD EPYC, Intel Xeon).", "optB88-vdW single point, with a search for lower electronic states, 8 runs (160 to 196 atoms): 784 to 1,637 s each on 16 vCPUs (AMD EPYC, Intel Xeon).", "rev-vdW-DF2 single point of a molecule in the DFT code, with a search for lower electronic states (21 atoms): 24 s on 8 vCPUs (AMD EPYC).", "optB88-vdW single point of a molecule in the DFT code, with a search for lower electronic states (21 atoms): 22 s on 8 vCPUs (AMD EPYC)."]}